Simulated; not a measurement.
{"formula": "Y2Ir4ZnSn3", "space_group": "P-4m2", "property": "orbital make-up of the electronic states", "method": {"name": "r²SCAN, with Löwdin's projections of the states", "program": "our DFT code", "known_error": "In our tests on 61 crystals, our DFT code and VASP agreed within 0.05 eV on a centre and 1 point on a share nine times in ten, but another choice of orbitals often changes a share by 10 to 60% of itself, and typically moves a centre by 0.1 eV, or by 0.3 for an early metal's d and 0.7 for a metal's p."}, "notes": ["Our DFT code projects the states on free atoms' orbitals, made orthogonal by Löwdin's method, and our own script averages over energy, so counts and shares are approximate.", "A shell's centre is the mean energy of the middle 80% of its filled states, over all its element's atoms, and its marks are the means around their 10% and 90% points. Its count includes its share of the bonds, so a formally empty shell has one too.", "In our tests against measurement (in arXiv:1505.05245 and arXiv:2007.11150), r²SCAN put the d states of Zn and Cd 1.6 to 3.2 eV too high.", "Energies are from the Fermi level, and states are counted down to −12 eV, or −17 for Y 4d, Zn 3d, Sn 5s and Sn 5p. A shell may have gaps between its marks, so its centre is a mean and needn't be a level. Weight in a distant band can pull a mark far out, and the centre too.", "Densities of states are of both spins, and are converged to about 5%, except beside narrow peaks and in dips. Those at the Fermi level are averaged over about 0.1 eV, so beside a steep edge they take in its tail.", "The rest of the states lies in shells that aren't named, such as most elements' outer s, or in no orbital, as between the atoms. Most metals' empty p shells aren't projected on, so their neighbours' counts and shares take in part of that weight.", "The d shell of Y is wide enough to take in part of the neighbours' states, so its weight in the filled states and at the Fermi level can be too high.", "These states are calculated without spin–orbit coupling, which would split Ir 5d and Sn 5p."], "values": {"filled_shells": {"Y 4d": {"electrons_per_atom": 1.9, "centre_eV": -2.66, "lower_mark_eV": -6.9, "upper_mark_eV": -0.3}, "Ir 5d": {"electrons_per_atom": 8.3, "centre_eV": -2.6, "lower_mark_eV": -4.7, "upper_mark_eV": -1.1}, "Zn 3d": {"electrons_per_atom": 10.0, "centre_eV": -7.24, "lower_mark_eV": -7.4, "upper_mark_eV": -6.8}, "Sn 5s": {"electrons_per_atom": 1.3, "centre_eV": -8.44, "lower_mark_eV": -9.9, "upper_mark_eV": -3.5}, "Sn 5p": {"electrons_per_atom": 2.9, "centre_eV": -3.8, "lower_mark_eV": -6.0, "upper_mark_eV": -0.9}}, "states_at_the_fermi_level_per_eV_per_atom": 0.54, "mean_states_per_eV_per_atom_in_ranges_from_the_fermi_level": {"−1.5 to 0 eV": 0.59, "−0.3 to 0 eV": 0.52, "0 to 0.3 eV": 0.62, "0 to 1.5 eV": 0.51}, "shares_at_the_fermi_level_percent": {"Ir 5d": 35, "Y 4d": 26, "Sn 5p": 21, "Sn 5s": 3, "the rest": 14}, "states_at_the_fermi_level_per_eV_per_atom_of_its_element": {"Y 4d": 0.72, "Ir 5d": 0.48, "Zn 3d": 0.016, "Sn 5s": 0.057, "Sn 5p": 0.39}}, "structure": {"cell": {"a": 4.262, "c": 11.116}, "sites": [["Y", "2g", 0, 0.5, 0.2537], ["Ir", "1a", 0, 0, 0], ["Ir", "1b", 0.5, 0.5, 0], ["Ir", "2g", 0, 0.5, 0.6361], ["Zn", "1c", 0.5, 0.5, 0.5], ["Sn", "1d", 0, 0, 0.5], ["Sn", "2g", 0, 0.5, 0.8663]], "relaxed_in": "r²SCAN", "starting_structure": "a guess, made by putting other elements into a known structure and scaling its cell"}, "ground_state": {"method": "r²SCAN", "program": "our DFT code", "energy_above_hull_meV_per_atom": 106, "magnetic_order": "none"}, "notes_on_the_results": {"notes": ["Within 1.5 eV of the Fermi level the density of states, per eV and atom and averaged over about 0.1 eV, is highest (1.04) at the lower end of that range. Within 1.5 eV of the Fermi level it is lowest (0.35) at +0.55 eV."]}, "run_times": {"this_property": ["Our DFT code, r²SCAN single point with density of states (10 atoms, 256 k-points, 1,536-point k-mesh for the density of states): 62 s on 16 vCPUs (Intel Xeon)."]}}